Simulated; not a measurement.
{"formula": "CsNpF4", "space_group": "Pnma", "property": "Mössbauer parameters", "of": {"nucleus": "237Np"}, "method": {"name": "r²SCAN", "program": "dft", "known_error": "In our tests its isomer shifts missed 6 measured ones by 6 mm/s on average, of a range of 92."}, "notes": ["The parameters are for atoms at rest. They are calculated with harder PAW data than usual. Velocities are for the γ ray of 59.54 keV. They are calculated without the U, on the structure and in the magnetic order that r²SCAN+U gave. The coupling is eQVzz, for the ground level's tabulated quadrupole moment Q of +3886 mb (Stone, IAEA, INDC(NDS)-0833, 2021).", "The isomer shift is against NpAl₂, from the density at the nucleus by a straight line that is fitted to the measured shifts of 6 sites. So few sites, of which only one is in a metal, make the known error itself unsure. The one of Np(VI) was missed by 16 mm/s when it was left out of the fit. We haven't compared this nucleus's calculated couplings with measured ones.", "Spin–orbit coupling is left out, which can move the gradients at and beside Np. In our tests it moved some heavy elements' by next to nothing, and Bi's in Bi₂Se₃ by over half.", "The gradients are those of the magnetic state, whose order, uneven filling of the orbitals or slight distortion can give a site a gradient or an asymmetry that the structure's symmetry forbids.", "The line was fitted to shifts from −57 to +35 mm/s, so one outside that range may be further off.", "The remaining notes are on the crystal's structure and ground state.", "The ground state's moments on neptunium are the spins alone, without the orbital moments that spin–orbit coupling brings. The real moments on neptunium, and their order, may be quite different, or they may vanish.", "With spin–orbit coupling a gap in r²SCAN+U is usually too narrow, so it needn't be nearer the real one than the gap without.", "r²SCAN+U can choose the wrong magnetic order, or give one to a crystal that really has none."], "caution": "The crystal's structure or ground state is in some doubt; see the notes after the results.", "structure": {"cell": {"a": 6.617, "b": 3.852, "c": 16.781}, "sites": [["Cs", "4c", 0.2275, 0.25, 0.1965], ["Np", "4c", 0.2527, 0.25, 0.9458], ["F", "4c", 0.1085, 0.25, 0.8208], ["F", "4c", 0.1138, 0.25, 0.3781], ["F", "4c", 0.1292, 0.25, 0.5393], ["F", "4c", 0.4882, 0.25, 0.4488]], "relaxed_in": "r²SCAN+U (U = 1 eV on Np)", "starting_structure": "a calculated one from the Alexandria database"}, "values": {"sites": {"Np": {"isomer_shift_mm_per_s": 37, "quadrupole_coupling_mm_per_s": null}}}, "ground_state": {"method": "r²SCAN+U", "program": "dft", "energy_above_hull_meV_per_atom": 0, "magnetic_order": "antiferromagnetic"}, "notes_on_the_results": {"notes": ["At Np the calculation gives a quadrupole coupling eQVzz of −29.50 mm/s, from Vzz = −15.1 along b and η = 0.30, with Vzz in 10²¹ V/m².", "No quadrupole coupling is given as a value, since the f shell may be partly filled, and this calculation can't be relied on for which of its orbitals are filled.", "No hyperfine field is given, since at Np it usually comes mostly from the 5f electrons' orbital moment, which needs spin–orbit coupling.", "The remaining notes are on the crystal's structure and ground state.", "The electrons with a U may settle in several states, and this is the lowest that a search found in this cell.", "The ground state's band edges weren't searched for again with spin–orbit coupling, so its gap with that may be too wide."]}, "run_times": {"this_property": ["r²SCAN single point, 2 runs (48 atoms, spin-polarised): 63 s (12 k-points) and 3.2 min (48 k-points) on 16 vCPUs (Intel Xeon).", "r²SCAN single point with electric field gradients (48 atoms, 48 k-points, spin-polarised, 800 eV cutoff): 63 min on 16 vCPUs (Intel Xeon).", "Together these used 18 vCPU-hours."]}}